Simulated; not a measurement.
{"formula": "BaMnCl5", "space_group": "Cc", "property": "Bader charges", "method": {"name": "r²SCAN+U+rVV10 (U = 1.7 eV on Mn), with Bader's analysis of the density", "program": "our DFT code", "known_error": "In our tests on over 100 crystals, our DFT code's and VASP's mean charges of an element differed by 0.01 e in the median, and by about 0.3 e at most, in perchlorates, where our DFT code's match a calculation with all the electrons."}, "notes": ["Sites are numbered by element in the order of the structure's list, and are given only where an element's atoms differ by 0.05 e or more.", "A Bader charge is not an oxidation state: in a salt it's usually smaller, and in an alloy it also counts how the atoms share the space.", "Our own script averages the atoms' charges, and gives any maximum of the density on a bond between two like atoms of a non-metal or metalloid to those atoms.", "The remaining notes are on the crystal's structure and ground state.", "In our tests on five chlorides and bromides, the gap in r²SCAN with a U was up to 1.5 eV too narrow.", "r²SCAN+U+rVV10 can choose the wrong magnetic order, or give one to a crystal that really has none."], "structure": {"cell": {"a": 10.875, "b": 6.453, "c": 11.077, "beta": 116.77}, "sites": [["Ba", "4a", 0, 0.0254, 0], ["Mn", "4a", -0.0003, 0.4972, 0.26], ["Cl", "4a", 0.1262, 0.1993, 0.2988], ["Cl", "4a", 0.1947, 0.3108, 0.8612], ["Cl", "4a", 0.307, 0.1901, 0.6344], ["Cl", "4a", 0.3757, 0.2993, 0.1996], ["Cl", "4a", 0.4961, 0.0305, 0.9902]], "relaxed_in": "r²SCAN+U+rVV10 (U = 1.7 eV on Mn)", "starting_structure": "a calculated one from the Alexandria database"}, "values": {"mean_charges_e": {"Ba": 1.66, "Mn": 1.59, "Cl": -0.65}, "charges_of_unlike_sites_e": {"Cl1": -0.63, "Cl2": -0.61, "Cl3": -0.62, "Cl4": -0.63, "Cl5": -0.75}, "mean_basin_volumes_Å3": {"Ba": 26.9, "Mn": 9.9, "Cl": 27.4}}, "ground_state": {"method": "r²SCAN+U+rVV10", "program": "our DFT code", "energy_above_hull_meV_per_atom": 12, "magnetic_order": "antiferromagnetic"}, "run_times": {"this_property": ["Our DFT code, r²SCAN+U+rVV10 single point with Bader charges (28 atoms, 60 k-points, spin-polarised): 92 s on 16 vCPUs (Intel Xeon)."]}}